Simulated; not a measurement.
{"formula": "MnInCrS4", "space_group": "Imma", "property": "band gap", "method": {"name": "HSE06, without phonons or spin–orbit coupling", "program": "dft", "known_error": "In our tests on 44 magnetic insulators of 3d metals, HSE06 missed the measured gap, mostly an edge of absorption, by 0.7 eV on average, and was usually too wide."}, "notes": ["Whether the gap is direct is judged in the zone of the magnetic cell, which is twice as large as the crystal's primitive cell and folds its bands.", "HSE06 can open a false gap in a magnetic chalcogenide, pnictide or intermetallic compound of V, Cr, Fe, Co or Ni that is really a metal, or make a real gap far too wide: in one of our tests three times the measured one.", "HSE06 with spin–orbit coupling isn't set up here for magnets.", "Spin–orbit coupling, which is left out, may change this gap.", "The remaining notes are on the crystal's structure and ground state.", "r²SCAN can choose the wrong magnetic order, or give one to a crystal that really has none."], "structure": {"cell": {"a": 7.292, "b": 7.422, "c": 10.474}, "sites": [["Mn", "4e", 0, 0.25, 0.6264], ["In", "4a", 0, 0, 0], ["Cr", "4c", 0.25, 0.25, 0.25], ["S", "8h", 0, 0.0265, 0.2493], ["S", "8i", 0.2462, 0.25, 0.0189]], "relaxed_in": "r²SCAN", "starting_structure": "a calculated one from the Materials Project"}, "values": {"band_gap_eV": 2.25, "gap_type": "direct", "least_direct_gap_eV": 2.25, "band_gap_with_spin_orbit_eV": null}, "ground_state": {"method": "r²SCAN", "program": "dft", "energy_above_hull_meV_per_atom": 23, "band_gap_eV": 1.44, "magnetic_order": "antiferromagnetic"}, "run_times": {"this_property": ["HSE06 single point with band energies (28 atoms, 18 k-points, bands at 8 k-points, spin-polarised): 58 s on 32 vCPUs (AMD EPYC)."]}}